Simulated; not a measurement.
{"formula": "CeWO5", "space_group": "C2/c", "property": "effective masses", "method": {"name": "r²SCAN without spin–orbit coupling or phonons, as the bare bands' conductivity masses, averaged over each edge's carriers at 300 K", "program": "The DFT code and BoltzTraP2 26.3.1", "known_error": "We have no test on f bands, whose masses depend strongly on the functional."}, "notes": ["A carrier's mass is the harmonic mean over directions.", "The distance to the next band is the least at one k-point, among the states within 0.1 eV of the edge.", "Spin–orbit coupling on its heavy atoms can change the masses markedly.", "Values are capped at 50 mₑ. A heavier mass is only rough, and the interpolation's noise can make it far too light.", "Coordinates of k are in the reciprocal axes of the conventional cell.", "The remaining notes are on the crystal's structure and ground state.", "The gap in r²SCAN is typically 20 to 30% too narrow, by our tests."], "caution": "Some of these results are doubtful; see the notes after them.", "values": {"electron_mass_mₑ": 2.0, "electron_masses_by_direction_mₑ": {"along c": 1.2, "along b": 1.4, "normal to the bc plane": "over 50"}, "electron_density_of_states_mass_mₑ": 5.0, "effective_density_of_conduction_states_at_300_K_per_cm3": 2.8e+20, "conduction_bottom_at": "zone-boundary point k = (1, 0, 0)", "distance_to_the_next_conduction_band_eV": 0.14, "hole_mass_mₑ": 2.3, "hole_masses_by_direction_mₑ": {"normal to the bc plane": 1.4, "along b": 3.1, "along c": 3.9}, "hole_density_of_states_mass_mₑ": 2.5, "effective_density_of_valence_states_at_300_K_per_cm3": 9.7e+19, "valence_top_at": "Γ", "distance_to_the_next_valence_band_eV": 0.27}, "structure": {"cell": {"a": 8.891, "b": 6.465, "c": 7.587, "beta": 115.34}, "sites": [["Ce", "4e", 0, 0.4542, 0.25], ["W", "4a", 0, 0, 0], ["O", "4e", 0, 0.0645, 0.25], ["O", "8f", 0.0097, 0.2911, 0.969], ["O", "8f", 0.2336, 0.0161, 0.6196]], "relaxed_in": "r²SCAN", "starting_structure": "a calculated one from the Alexandria database"}, "ground_state": {"method": "r²SCAN", "program": "dft", "energy_above_hull_meV_per_atom": 66, "magnetic_order": "none"}, "notes_on_the_results": {"notes": ["The conduction band comes within 0.02 eV of its bottom at Γ too.", "Electrons, whose edge lies at the zone-boundary point k = (1, 0, 0): 1.22 mₑ along c, 1.39 along b and 1200 normal to the bc plane, with a harmonic mean of 1.95. Their band comes within 0.02 eV of that edge at Γ, where the gap counts as direct. Their density-of-states mass, with all bands and valleys, is 4.99 mₑ. At the edge's own wavevector, the next band lies 0.25 eV higher. Among the states within 0.1 eV of the edge, that vertical distance falls to about 0.14 eV.", "The gap of these bands, 1.52 eV, is well under HSE06's with spin–orbit coupling, 2.73, so their edges may be other states than the real ones, or have other shapes.", "The conduction band may be cerium's 4f, which r²SCAN misplaces."]}, "run_times": {"this_property": ["r²SCAN single point with band energies, 5 runs (14 atoms, 60 k-points): from 7 s (bands at 261 k-points) to 48 s (bands at 320 k-points) on 16 vCPUs, summing to 1.9 min.", "BoltzTraP2, band interpolation and Boltzmann transport (14 atoms, 12 bands, 597 irreducible k-points): 15 s on 4 vCPUs (Intel Xeon).", "Together these used 32 vCPU-minutes."]}}